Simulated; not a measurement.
{"formula": "LaRu2Zn2B", "space_group": "P4/mmm", "property": "electric field gradients and quadrupole couplings", "method": {"name": "r²SCAN", "program": "dft", "known_error": "In our tests on 74 crystals, 83 quadrupole couplings of various elements lay typically 10% from the measured ones, and within 25% four times in five, though small ones can be far off."}, "notes": ["The gradients are for atoms at rest. Vzz is the tensor's principal value of largest size. A coupling is the size of eQVzz/h, for the isotope's tabulated quadrupole moment Q (Stone, IAEA, INDC(NDS)-0833, 2021)."], "caution": "Some of these results are doubtful; see the notes after them.", "structure": {"cell": {"a": 4.203, "c": 5.55}, "sites": [["La", "1a", 0, 0, 0], ["Ru", "2e", 0, 0.5, 0.5], ["Zn", "2h", 0.5, 0.5, 0.2355], ["B", "1b", 0, 0, 0.5]], "relaxed_in": "r²SCAN", "starting_structure": "a calculated one, made by putting other elements into a structure from the Materials Project or the Crystallography Open Database and relaxing it with the learned potential PET-OMat"}, "values": {"sites": {"La": {"Vzz_1e21_V_per_m2": -18.8, "asymmetry": 0.0, "isotope": "139La", "quadrupole_coupling_size_MHz": 93.4, "highest_NQR_line_MHz": 20.0}, "Ru": {"Vzz_1e21_V_per_m2": 12.8, "asymmetry": 0.52, "isotope": "101Ru", "quadrupole_coupling_size_MHz": 142, "highest_NQR_line_MHz": 40.7}, "Zn": {"Vzz_1e21_V_per_m2": -2.49, "asymmetry": 0.0, "isotope": "67Zn", "quadrupole_coupling_size_MHz": 7.35, "highest_NQR_line_MHz": 2.21}, "B": {"Vzz_1e21_V_per_m2": 1.65, "asymmetry": 0.0, "Vzz_axis": "along c", "isotope": "11B", "quadrupole_coupling_size_MHz": 1.62, "highest_NQR_line_MHz": 0.808}}}, "ground_state": {"method": "r²SCAN", "program": "dft", "energy_above_hull_meV_per_atom": 0, "magnetic_order": "none"}, "notes_on_the_results": {"notes": ["By Löwdin's projections, B's p orbital along the axis of Vzz holds 0.70 electrons, and the two across it 0.92 each on average. These counts move charge from anions to cations, so they compare only between sites with like neighbours, and to about 0.03 electron. In our tests such counts followed large changes of a gradient, but not always those of about 10%.", "At La, Ru and Zn, a coarser mesh of k-points may change the gradient by up to a quarter, or by 0.04 × 10²¹ V/m² where it is small."]}, "run_times": {"this_property": ["r²SCAN single point with electric field gradients (6 atoms, 3,920 k-points): 15 s on 16 vCPUs (AMD EPYC).", "r²SCAN single point with electric field gradients (6 atoms, 1,936 k-points): 22 s on 4 vCPUs (AMD EPYC).", "r²SCAN single point (6 atoms, 864 k-points): 17 s on 4 vCPUs (AMD EPYC).", "Together these used 6.6 vCPU-minutes."]}}